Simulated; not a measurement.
{"formula": "Cr3IrN", "space_group": "Pm-3m", "property": "Bader charges", "method": {"name": "r²SCAN, with Bader's analysis of the density", "program": "our DFT code", "known_error": "In our tests on over 100 crystals, our DFT code's and VASP's mean charges of an element differed by 0.01 e in the median, and by about 0.3 e at most, in perchlorates, where our DFT code's match a calculation with all the electrons."}, "notes": ["A Bader charge is not an oxidation state: in a salt it's usually smaller, and in an alloy it also counts how the atoms share the space.", "Our own script averages the atoms' charges, and gives any maximum of the density on a bond between two like atoms of a non-metal or metalloid to those atoms.", "Electrons between the atoms, as in an electride, count as an atom's unless the density has a maximum there.", "The values leave out spin–orbit coupling.", "The remaining notes are on the crystal's structure and ground state.", "r²SCAN can give a metal moments that are too large, or that the real one lacks, and can choose the wrong order.", "r²SCAN puts the magnetic metals Cr, Fe and Co too low in energy beside many of their compounds, so this crystal's energy above the hull may be too high."], "caution": "The crystal's structure or ground state is in some doubt; see the notes after the results.", "values": {"mean_charges_e": {"Cr": 1.08, "Ir": -1.56, "N": -1.68}, "mean_basin_volumes_Å3": {"Cr": 9.3, "Ir": 21.6, "N": 8.7}}, "structure": {"cell": {"a": 3.879}, "sites": [["Cr", "3c", 0, 0.5, 0.5], ["Ir", "1a", 0, 0, 0], ["N", "1b", 0.5, 0.5, 0.5]], "relaxed_in": "r²SCAN", "starting_structure": "a calculated one from the Materials Project"}, "ground_state": {"method": "r²SCAN", "program": "our DFT code", "energy_above_hull_meV_per_atom": 94, "magnetic_order": "ferrimagnetic"}, "notes_on_the_results": {"notes": ["The remaining notes are on the crystal's structure and ground state.", "In its magnetic order, a distortion strains the crystal by up to 0.2%, which is averaged out in the structure that is given."]}, "run_times": {"this_property": ["Our DFT code, r²SCAN single point with Bader charges (5 atoms, 1,458 k-points, spin-polarised): 23 s on 4 vCPUs (AMD EPYC)."]}}